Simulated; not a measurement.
{"formula": "C38H30S2", "space_group": "P-1", "property": "spin–orbit splittings at the band edges", "method": {"name": "r²SCAN with spin–orbit coupling", "program": "dft", "known_error": "In our tests on 11 semiconductors with no atom heavier than tellurium, r²SCAN's split-off energies were typically 5% under the measured ones (in Carrier and Wei, arXiv:cond-mat/0403409), while its gaps are usually too narrow, and its spin splittings have had only one test against measurement (Sakano et al., arXiv:1205.3005)."}, "notes": ["The bands, and so the gap, were made self-consistent with spin–orbit coupling, with no atom moved.", "The crystal has an inversion, which with time reversal keeps every level twofold, so no band's spins are split.", "Coordinates of k are in the reciprocal axes of the conventional cell."], "caution": "The crystal's structure or ground state is in some doubt; see the notes after the results.", "values": {"r²SCAN_gap_without_the_coupling_eV": 1.11, "r²SCAN_gap_with_the_coupling_eV": 1.11, "valence_top_at": "zone-boundary point k = (0, 0, 0.5)", "conduction_bottom_at": "zone-boundary point k = (0.5, 0.5, 0)", "valence_spin_splitting_meV": 0, "valence_spin_splitting_coefficient_α_eV_Å": 0, "conduction_spin_splitting_meV": 0, "conduction_spin_splitting_coefficient_α_eV_Å": 0}, "structure": {"cell": {"a": 6.643, "b": 7.882, "c": 12.85, "alpha": 83.31, "beta": 90.87, "gamma": 83.2}, "sites": [["C", "2i", 0.0309, 0.0262, 0.1933], ["C", "2i", 0.0552, 0.7381, 0.9473], ["C", "2i", 0.0772, 0.1233, 0.098], ["C", "2i", 0.1509, 0.9307, 0.7591], ["C", "2i", 0.18, 0.5134, 0.2158], ["C", "2i", 0.1959, 0.8861, 0.2228], ["C", "2i", 0.2117, 0.7652, 0.3194], ["C", "2i", 0.2135, 0.5868, 0.3164], ["C", "2i", 0.2371, 0.6949, 0.8979], ["C", "2i", 0.2307, 0.8279, 0.417], ["C", "2i", 0.2328, 0.4771, 0.4097], ["C", "2i", 0.2424, 0.0152, 0.4236], ["C", "2i", 0.248, 0.7129, 0.5086], ["C", "2i", 0.2483, 0.5368, 0.5068], ["C", "2i", 0.2668, 0.4139, 0.6054], ["C", "2i", 0.2841, 0.7904, 0.8052], ["C", "2i", 0.2713, 0.0447, 0.067], ["C", "2i", 0.3339, 0.8995, 0.1448], ["C", "2i", 0.4123, 0.0646, 0.9919], ["H", "2i", 0.0196, 0.6645, 0.0198], ["H", "2i", 0.0312, 0.566, 0.1808], ["H", "2i", 0.0946, 0.0925, 0.4091], ["H", "2i", 0.1904, 0.0064, 0.6879], ["H", "2i", 0.2423, 0.4813, 0.6745], ["H", "2i", 0.1561, 0.3222, 0.6042], ["H", "2i", 0.1821, 0.374, 0.23], ["H", "2i", 0.23, 0.3406, 0.4066], ["H", "2i", 0.2643, 0.7621, 0.5834], ["H", "2i", 0.2982, 0.0356, 0.501], ["H", "2i", 0.2927, 0.5425, 0.1573], ["H", "2i", 0.3429, 0.5868, 0.9322], ["H", "2i", 0.344, 0.0672, 0.3651], ["H", "2i", 0.4272, 0.7557, 0.7688], ["H", "2i", 0.4177, 0.3409, 0.6134], ["S", "2i", 0.4308, 0.2097, 0.8807]], "relaxed_in": "r²SCAN+rVV10", "starting_structure": "a measured one from the Crystallography Open Database"}, "ground_state": {"method": "r²SCAN+rVV10", "program": "dft", "energy_above_hull_meV_per_atom": 147, "magnetic_order": "none"}, "notes_on_the_results": {"notes": ["Without the coupling, neither edge is a threefold level that lies clear of the other bands, so no split-off energy is given.", "The remaining notes are on the crystal's structure and ground state.", "Its volume ends 7% smaller and its cell's a ends 6% shorter than in the measured structure from which it began. The calculation leaves out thermal and zero-point expansion.", "In our tests on crystals of molecules, so narrow a gap in r²SCAN+rVV10 was typically 25 to 40% narrower than HSE06's, which may itself be too narrow."]}, "run_times": {"this_property": ["r²SCAN single point, 2 runs (70 atoms): 15 s (18 k-points) and 52 s (60 k-points) on 16 vCPUs (Intel Xeon).", "r²SCAN single point with band energies, 3 runs (70 atoms, 18 k-points): from 15 s (bands at 15 k-points) to 38 s (bands at 73 k-points) on 16 vCPUs (Intel Xeon), summing to 75 s.", "r²SCAN+SOC single point with band energies (70 atoms, 18 k-points, with a search for the band edges over many further k-points): 33 s on 16 vCPUs (Intel Xeon).", "Together these used 47 vCPU-minutes."]}}